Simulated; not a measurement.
{"formula": "Li2CeNiO4", "space_group": "I-4m2", "property": "magnetic ordering temperature, exchange couplings and magnons", "method": {"name": "r²SCAN linear response, with a classical Monte Carlo", "program": "The DFT code and UppASD 6.0.2"}, "notes": ["These values belong to the calculated collinear order, which may well not be the real one, and another order would have others.", "The spins are turned slightly, with all the electrons free to relax, and the energy is mapped on E = −Σ J e·e over pairs of unit vectors, so a positive J favours parallel spins.", "The response leaves out the U with which the crystal was relaxed.", "The model leaves out anisotropy, which can hold a collinear order against a small gain.", "The Curie–Weiss temperature is much rougher than an ordering temperature, and can have the wrong sign where couplings compete.", "A coupling's neighbours are the number of such pairs that an atom of its first site has, on average.", "With the same couplings, quantum spins S would have mean-field and Curie–Weiss temperatures (S + 1)/S times as large as these classical ones.", "The remaining notes are on the crystal's structure and ground state.", "In our tests on oxides of divalent Mn or Ni, the gap in r²SCAN with a U was mostly too narrow, by up to 1.8 eV.", "r²SCAN+U can choose the wrong magnetic order, or give one to a crystal that really has none."], "caution": "Some of these results are doubtful; see the notes after them.", "values": {"neel_temperature_K": 171, "mean_field_temperature_K": 394, "curie_weiss_temperature_K": -394, "model_keeps_the_order": false, "magnon_bandwidth_meV": null, "mean_spins_with_what_they_induce_μB": {"Ni": 1.88}, "chief_couplings": [{"pair": "Ni–Ni", "distance_Å": 4.46, "neighbours": 4, "spins": "opposed", "J_meV": -25.5}, {"pair": "Ni–Ni", "distance_Å": 5.37, "neighbours": 8, "spins": "half opposed", "J_meV": 0.08}, {"pair": "Ni–Ni", "distance_Å": 6.31, "neighbours": 4, "spins": "parallel", "J_meV": -0.7}, {"pair": "Ni–Ni", "distance_Å": 8.92, "neighbours": 4, "spins": "parallel", "J_meV": 0.8}]}, "structure": {"cell": {"a": 4.462, "c": 8.691}, "sites": [["Li", "2a", 0, 0, 0], ["Li", "2c", 0, 0.5, 0.25], ["Ce", "2b", 0, 0, 0.5], ["Ni", "2d", 0, 0.5, 0.75], ["O", "4e", 0, 0, 0.2465], ["O", "4f", 0, 0.5, 0.5136]], "relaxed_in": "r²SCAN+U (U = 1 eV on Ce and 2.4 eV on Ni)", "starting_structure": "a calculated one from the Alexandria database"}, "ground_state": {"method": "r²SCAN+U", "program": "dft", "energy_above_hull_meV_per_atom": 75, "magnetic_order": "antiferromagnetic"}, "notes_on_the_results": {"notes": ["In this calculation it is an insulator.", "All of one atom's couplings add up to: Ni +102 meV. In such a sum each counts as positive where it favours this order. The model fades them out between 7 and 14 Å, and each sum is of the faded ones, though the chief couplings are given whole. In the model, parallel spins lie 102 meV per spin above this order, with the structure held.", "Cooled in UppASD, the model ends in a spiral or canted state, 0.15 meV per spin below this order. That gain is 0.3% of the cooled state's energy. In that state the Ni–Ni pairs at 5.37 Å that are opposed in this order have a mean cosine of 0.00, and the Ni–Ni pairs at 8.69 Å that are parallel in this order have a mean cosine of −1.00.", "In a classical Monte Carlo (UppASD) the cooled state orders at 171 K, against 394 K in mean field. That state isn't the collinear order that was calculated, but is nearly level with it and has no net moment either, so its temperatures are taken for the crystal's. In one direction its order has next to no stiffness, since its layers or chains are hardly coupled or since couplings cancel, and a lone layer or chain of such spins never quite orders. So the Monte Carlo's figure is only an estimate: the temperature at which the order spreads across the finite sample that was simulated, or across one of its layers. Whether and where the real crystal orders would depend on its anisotropy and on quantum fluctuations, which are left out.", "The response is on a k-mesh of 180 points, with a smearing of 0.05 eV.", "For Cr, Mn, Fe and Ni, r²SCAN's couplings are usually too strong (judging by Alaei et al., arXiv:2504.15764). Classical spins order too low, which partly hides that in the temperature."]}, "run_times": {"this_property": ["r²SCAN single point (16 atoms, 90 k-points, spin-polarised, light settings): 33 s on 4 vCPUs (Intel Xeon).", "r²SCAN single point with exchange couplings (16 atoms, 180 k-points, spin-polarised): 3.0 min on 16 vCPUs (Intel Xeon).", "UppASD, classical Heisenberg Monte Carlo temperature scan with the model's ground state (2 spins and 142 couplings per cell, supercells of some thousands of spins): 4.5 min on 2 vCPUs (AMD EPYC).", "Together these used 60 vCPU-minutes."]}}